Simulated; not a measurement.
{"material": "GeSe on Sb₂Te₂Se", "family": "stacked monolayers of unlike semiconductors", "design": {"first": "Sb2Te2Se", "second": "GeSe"}, "what": "The band offsets of one monolayer on another. The barrier for an electron is the second sheet's conduction edge less the first's, and for a hole the first's valence edge less the second's. Where a sheet's two faces are of different elements, the one named last faces the other sheet. A polar sheet's free structure may be given either way up. No sheet's stability was tested. Structures are Cartesian, in Å.", "method": "Each free sheet is relaxed in r²SCAN+rVV10 within its structure type, after a rough relaxation in PBEsol. Its band edges against the vacuum are HSE06's, with r²SCAN's shift by spin–orbit coupling. A slightly strained common cell, relaxed in r²SCAN+rVV10, adds the dipole that joining makes. It stands for a twisted or incommensurate stack, on which the spacing and binding depend. The sheets' mixing of states and screening of each other are left out, as are excitons, and an alloy is one ordered cell. All is in VASP, without spin polarisation.", "check_against_measurements": {"summary": "No barrier for electrons was scored against a measurement in this family. Five between dichalcogenides of Mo, W or Pt were missed by 0.07 eV on average (Baranowski 2017, Li 2021, Catanzaro 2023, Zhao 2024, Zhang 2025). The one that was found for another sheet, from MoS₂ into BN, is converted from two measurements for holes that disagree (Xing 2020, Huberich 2026), and the calculation is 1.3 eV under their mean. The barrier for holes failed its check, mostly through doubtful measurements that it missed by up to 2.8 eV, as from WSe₂ into SnS₂ (Zribi 2019). It was 0.4 to 0.5 eV too small into BN from three dichalcogenides (Ulstrup 2019, Sushko 2020, Magorrian 2022), and 0.4 too large from MoSe₂ into PbI₂ (Xiao 2020). From WS₂ into GaS it is 0.97 eV, against 0.58 for stoichiometric GaS and 0.92 for a sulphur-poor film (Lu 2021). The least change below is a guess from those misses. No binding energy was checked.", "properties": {"barrier for electrons": {"bar": "unchecked", "least_change_taken_as_resolved": "0.6 eV"}}, "failed": {"barrier for holes": "an error in a change of 1.12 eV, against a bar of 0.35 and 1.07 for predicting no change, mostly through three doubtful measurements among nine"}}, "caution": "Some of these results are doubtful; see the notes after them.", "first": {"name": "Sb2Te2Se", "formula": "Sb2Te2Se", "structure_type": "five planes, like Bi₂Te₃", "edges_against_the_facing_vacuum_eV": {"r2SCAN": {"valence": -5.104, "conduction": -4.239}, "HSE06": {"valence": -5.261, "conduction": -4.224}, "HSE06_with_spin_orbit_shift": {"valence": -5.204, "conduction": -4.442}}, "edges_in_this_cell's_zone": ["0.13 Å⁻¹ from Γ", "Γ"], "gap_eV": 0.762, "least_direct_gap_eV": 0.949, "vacuum_rise_from_far_to_facing_side_eV": 0.0, "before_relaxing": {"symbols": ["Te", "Sb", "Se", "Sb", "Te"], "cell": [[4.245, 0.0, 0.0], [-2.1225, 3.676278, 0.0], [0.0, 0.0, 18.845763]], "positions": [[0.0, 0.0, 7.0], [0.0, 2.450852, 8.415], [2.1225, 1.225426, 9.422881], [0.0, 0.0, 10.430763], [0.0, 2.450852, 11.845763]]}, "relaxed": {"symbols": ["Te", "Sb", "Se", "Sb", "Te"], "cell": [[4.186684, 0.0, 0.0], [-2.093342, 3.625775, 0.0], [0.0, 0.0, 21.052656]], "positions": [[0.0, 0.0, 7.0], [0.0, 2.417183, 8.733736], [2.093342, 1.208592, 10.526328], [-0.0, 0.0, 12.31892], [0.0, 2.417183, 14.052656]]}}, "second": {"name": "GeSe", "formula": "GeSe", "structure_type": "puckered, like black phosphorus", "edges_against_the_facing_vacuum_eV": {"r2SCAN": {"valence": -4.908, "conduction": -3.314}, "HSE06": {"valence": -5.065, "conduction": -3.193}, "HSE06_with_spin_orbit_shift": {"valence": -5.048, "conduction": -3.229}}, "edges_in_this_cell's_zone": ["0.55 Å⁻¹ from Γ", "0.65 Å⁻¹ from Γ"], "gap_eV": 1.819, "least_direct_gap_eV": 2.076, "vacuum_rise_from_far_to_facing_side_eV": -0.0, "before_relaxing": {"symbols": ["Ge", "Se", "Ge", "Se"], "cell": [[3.96, 0.0, 0.0], [0.0, 4.368, 0.0], [0.0, 0.0, 16.544]], "positions": [[0.0, 0.17472, 9.544], [1.98, 2.00928, 9.544], [1.98, 2.35872, 7.0], [0.0, -0.17472, 7.0]]}, "relaxed": {"symbols": ["Ge", "Se", "Ge", "Se"], "cell": [[3.786147, 0.0, 0.0], [0.0, 4.580577, 0.0], [0.0, 0.0, 16.58345]], "positions": [[0.0, 0.279277, 9.58345], [1.893074, 2.011011, 9.462981], [1.893074, 2.569566, 7.0], [0.0, 4.3013, 7.120468]]}}, "alignment": "type II, with electrons in Sb₂Te₂Se and holes in GeSe, 0.56 eV apart", "barriers_from_first_into_second_eV": {"electron": 1.264, "hole": -0.206}, "stack": {"principal_strains": [[0.0034, -0.0136], [0.0142, -0.0034]], "spacing_A": 3.309, "rigid_binding_meV_per_A2": 19.03, "rise_of_second_sheet_by_the_dipole_eV": 0.05, "before_relaxing": {"symbols": ["Te", "Sb", "Se", "Sb", "Te", "Te", "Sb", "Se", "Sb", "Te", "Te", "Sb", "Se", "Sb", "Te", "Te", "Sb", "Se", "Sb", "Te", "Te", "Sb", "Se", "Sb", "Te", "Te", "Sb", "Se", "Sb", "Te", "Te", "Sb", "Se", "Sb", "Te", "Te", "Sb", "Se", "Sb", "Te", "Te", "Sb", "Se", "Sb", "Te", "Te", "Sb", "Se", "Sb", "Te", "Te", "Sb", "Se", "Sb", "Te", "Te", "Sb", "Se", "Sb", "Te", "Te", "Sb", "Se", "Sb", "Te", "Te", "Sb", "Se", "Sb", "Te", "Ge", "Se", "Ge", "Se", "Ge", "Se", "Ge", "Se", "Ge", "Se", "Ge", "Se", "Ge", "Se", "Ge", "Se", "Ge", "Se", "Ge", "Se", "Ge", "Se", "Ge", "Se", "Ge", "Se", "Ge", "Se", "Ge", "Se", "Ge", "Se", "Ge", "Se", "Ge", "Se", "Ge", "Se", "Ge", "Se", "Ge", "Se", "Ge", "Se", "Ge", "Se", "Ge", "Se"], "cell": [[14.378977, 0.0, 0.0], [3.822408, 14.628827, 0.0], [0.0, 0.0, 27.488106]], "positions": [[14.574117, 12.538995, 7.0], [13.343346, 10.449163, 8.733736], [12.177621, 12.538995, 10.526328], [14.574117, 12.538995, 12.31892], [13.343346, 10.449163, 14.052656], [14.50907, 8.35933, 7.0], [13.278299, 6.269498, 8.733736], [12.112574, 8.35933, 10.526328], [14.50907, 8.35933, 12.31892], [13.278299, 6.269498, 14.052656], [14.444024, 4.179665, 7.0], [13.213252, 2.089833, 8.733736], [12.047527, 4.179665, 10.526328], [14.444024, 4.179665, 12.31892], [13.213252, 2.089833, 14.052656], [10.946849, 10.449162, 7.0], [9.716078, 8.35933, 8.733736], [8.550353, 10.449162, 10.526328], [10.946849, 10.449162, 12.31892], [9.716078, 8.35933, 14.052656], [10.881803, 6.269497, 7.0], [9.651032, 4.179665, 8.733736], [8.485306, 6.269497, 10.526328], [10.881803, 6.269497, 12.31892], [9.651032, 4.179665, 14.052656], [10.816756, 2.089832, 7.0], [9.585985, 0.0, 8.733736], [8.42026, 2.089832, 10.526328], [10.816756, 2.089832, 12.31892], [9.585985, 0.0, 14.052656], [7.384629, 12.538995, 7.0], [6.153857, 10.449163, 8.733736], [4.988132, 12.538995, 10.526328], [7.384629, 12.538995, 12.31892], [6.153857, 10.449163, 14.052656], [7.319582, 8.35933, 7.0], [6.088811, 6.269498, 8.733736], [4.923086, 8.35933, 10.526328], [7.319582, 8.35933, 12.31892], [6.088811, 6.269498, 14.052656], [7.254535, 4.179665, 7.0], [6.023764, 2.089833, 8.733736], [4.858039, 4.179665, 10.526328], [7.254535, 4.179665, 12.31892], [6.023764, 2.089833, 14.052656], [7.189489, 0.0, 7.0], [9.781125, 12.538995, 8.733736], [4.792992, -0.0, 10.526328], [7.189489, 0.0, 12.31892], [9.781125, 12.538995, 14.052656], [3.757361, 10.449162, 7.0], [2.52659, 8.35933, 8.733736], [15.739842, 10.449162, 10.526328], [3.757361, 10.449162, 12.31892], [2.52659, 8.35933, 14.052656], [3.692314, 6.269497, 7.0], [2.461543, 4.179665, 8.733736], [15.674795, 6.269497, 10.526328], [3.692314, 6.269497, 12.31892], [2.461543, 4.179665, 14.052656], [3.627268, 2.089832, 7.0], [2.396496, 0.0, 8.733736], [1.230771, 2.089832, 10.526328], [3.627268, 2.089832, 12.31892], [2.396496, 0.0, 14.052656], [0.0, 0.0, 7.0], [16.970613, 12.538995, 8.733736], [11.982481, -0.0, 10.526328], [0.0, 0.0, 12.31892], [16.970613, 12.538995, 14.052656], [8.879673, 13.505432, 17.904656], [10.093487, 11.215947, 18.025125], [10.639102, 11.067293, 20.488106], [12.808517, 12.435016, 20.367638], [13.354131, 12.286363, 17.904656], [14.567945, 9.996878, 18.025125], [15.11356, 9.848225, 20.488106], [17.282976, 11.215947, 20.367638], [3.449613, 11.067294, 17.904656], [4.663426, 8.777809, 18.025125], [5.209041, 8.629156, 20.488106], [7.378457, 9.996878, 20.367638], [7.924071, 9.848225, 17.904656], [9.137885, 7.55874, 18.025125], [9.6835, 7.410087, 20.488106], [11.852916, 8.777809, 20.367638], [12.398529, 8.629156, 17.904656], [13.612343, 6.339671, 18.025125], [14.157958, 6.191018, 20.488106], [16.327374, 7.55874, 20.367638], [2.494011, 7.410087, 17.904656], [3.707824, 5.120602, 18.025125], [4.253439, 4.971949, 20.488106], [6.422855, 6.339671, 20.367638], [6.968469, 6.191018, 17.904656], [8.182283, 3.901533, 18.025125], [8.727898, 3.75288, 20.488106], [10.897314, 5.120602, 20.367638], [11.442928, 4.971949, 17.904656], [12.656741, 2.682464, 18.025125], [13.202356, 2.533811, 20.488106], [15.371772, 3.901533, 20.367638], [1.538409, 3.75288, 17.904656], [2.752223, 1.463395, 18.025125], [3.297837, 1.314742, 20.488106], [5.467253, 2.682464, 20.367638], [6.012867, 2.533811, 17.904656], [7.226681, 0.244326, 18.025125], [11.594703, 14.7245, 20.488106], [9.941712, 1.463395, 20.367638], [10.487326, 1.314743, 17.904656], [15.523547, 13.654084, 18.025125], [16.069162, 13.505431, 20.488106], [14.41617, 0.244326, 20.367638], [4.405215, 14.724501, 17.904656], [5.619028, 12.435016, 18.025125], [6.164643, 12.286362, 20.488106], [8.334059, 13.654085, 20.367638]]}, "relaxed": {"symbols": ["Te", "Sb", "Se", "Sb", "Te", "Te", "Sb", "Se", "Sb", "Te", "Te", "Sb", "Se", "Sb", "Te", "Te", "Sb", "Se", "Sb", "Te", "Te", "Sb", "Se", "Sb", "Te", "Te", "Sb", "Se", "Sb", "Te", "Te", "Sb", "Se", "Sb", "Te", "Te", "Sb", "Se", "Sb", "Te", "Te", "Sb", "Se", "Sb", "Te", "Te", "Sb", "Se", "Sb", "Te", "Te", "Sb", "Se", "Sb", "Te", "Te", "Sb", "Se", "Sb", "Te", "Te", "Sb", "Se", "Sb", "Te", "Te", "Sb", "Se", "Sb", "Te", "Ge", "Se", "Ge", "Se", "Ge", "Se", "Ge", "Se", "Ge", "Se", "Ge", "Se", "Ge", "Se", "Ge", "Se", "Ge", "Se", "Ge", "Se", "Ge", "Se", "Ge", "Se", "Ge", "Se", "Ge", "Se", "Ge", "Se", "Ge", "Se", "Ge", "Se", "Ge", "Se", "Ge", "Se", "Ge", "Se", "Ge", "Se", "Ge", "Se", "Ge", "Se", "Ge", "Se"], "cell": [[14.378977, 0.0, 0.0], [3.822408, 14.628827, 0.0], [0.0, 0.0, 27.090527]], "positions": [[14.567017, 12.521713, 7.003902], [13.344534, 10.445723, 8.753096], [12.193398, 12.548886, 10.530876], [14.576456, 12.555365, 12.365584], [13.332833, 10.468349, 14.098036], [14.498188, 8.337993, 7.004804], [13.276085, 6.268632, 8.742417], [12.120344, 8.366291, 10.549089], [14.511766, 8.370724, 12.34322], [13.274341, 6.284329, 14.07552], [14.433216, 4.161093, 7.007331], [13.204088, 2.079775, 8.734587], [12.042162, 4.17681, 10.561503], [14.450969, 4.173257, 12.336614], [13.239459, 2.088727, 14.090276], [10.933707, 10.430818, 7.004433], [9.709362, 8.354798, 8.738852], [8.548027, 10.443513, 10.54475], [10.950948, 10.448705, 12.346981], [9.737859, 8.399601, 14.095069], [10.871778, 6.252353, 7.0], [9.645196, 4.174948, 8.741129], [8.469859, 6.264266, 10.544758], [10.888424, 6.26267, 12.342107], [9.676141, 4.204139, 14.109396], [10.813848, 2.075416, 7.001553], [13.405337, 14.616824, 8.752038], [8.422055, 2.095421, 10.549184], [10.824726, 2.093885, 12.357151], [9.590697, 0.012747, 14.116275], [7.373548, 12.518847, 7.007357], [6.149774, 10.443263, 8.75263], [4.997028, 12.529775, 10.534741], [7.381151, 12.542185, 12.361273], [6.160021, 10.464737, 14.118648], [7.311426, 8.335611, 7.002984], [6.087477, 6.266779, 8.750081], [4.922128, 8.35128, 10.548186], [7.328164, 8.375546, 12.360227], [6.093863, 6.290577, 14.107088], [7.248314, 4.157653, 7.003914], [6.023673, 2.08224, 8.743372], [4.854903, 4.18049, 10.56076], [7.269941, 4.19228, 12.354395], [6.040784, 2.098981, 14.094583], [11.001235, 14.61003, 7.005064], [9.780192, 12.530849, 8.746607], [4.792079, 0.00115, 10.554772], [7.195098, 0.007299, 12.345829], [9.789915, 12.565992, 14.090063], [3.749752, 10.430419, 7.003364], [2.523898, 8.354597, 8.745986], [15.736039, 10.454518, 10.538969], [3.767943, 10.466846, 12.368006], [2.537105, 8.397609, 14.105499], [3.682336, 6.250023, 7.002031], [2.462703, 4.176355, 8.741968], [15.667357, 6.276303, 10.546595], [3.703615, 6.285549, 12.343933], [2.464341, 4.20054, 14.088934], [3.618495, 2.072785, 7.00668], [6.214285, 14.616829, 8.747391], [1.239547, 2.088816, 10.556202], [3.625379, 2.092981, 12.344761], [2.397997, 0.006497, 14.101635], [18.192564, 14.612997, 7.004641], [16.964774, 12.526687, 8.748139], [15.795459, 14.624176, 10.551], [3.82846, 14.626902, 12.349531], [16.991089, 12.557755, 14.115637], [8.894608, 13.485558, 17.383633], [10.100317, 11.212009, 17.555962], [10.641223, 11.060335, 20.020821], [12.789761, 12.450302, 19.847984], [13.363305, 12.278883, 17.380428], [14.577615, 10.001732, 17.562323], [15.124841, 9.833488, 20.037139], [17.271783, 11.227233, 19.863578], [3.45633, 11.040823, 17.390812], [4.66181, 8.766373, 17.521989], [5.207271, 8.625901, 19.995049], [7.357936, 10.012574, 19.850461], [7.951908, 9.820446, 17.391647], [9.136809, 7.544699, 17.594915], [9.689406, 7.402623, 20.051828], [11.834971, 8.7936, 19.844092], [12.422755, 8.617019, 17.382093], [13.624851, 6.350855, 17.635027], [14.177253, 6.173367, 20.090527], [16.324406, 7.569085, 19.923979], [2.493541, 7.379648, 17.443823], [3.722524, 5.120989, 17.547319], [4.247052, 4.965485, 20.032895], [6.399719, 6.350797, 19.947442], [6.972082, 6.173056, 17.481258], [8.170389, 3.898088, 17.551308], [8.723194, 3.744079, 20.011722], [10.870115, 5.132477, 19.863797], [11.465151, 4.980238, 17.40188], [12.645426, 2.711297, 17.614385], [13.224491, 2.518334, 20.069147], [15.36752, 3.908941, 19.901048], [1.542656, 3.75006, 17.411419], [2.757905, 1.48734, 17.55179], [3.297485, 1.309241, 20.032693], [5.449525, 2.693562, 19.956634], [5.99416, 2.526483, 17.472539], [7.222764, 0.254921, 17.513995], [7.763495, 0.088356, 19.984222], [9.914324, 1.473333, 19.870822], [10.493211, 1.327145, 17.403225], [15.509319, 13.676473, 17.53404], [16.078756, 13.492527, 19.999668], [14.403681, 0.252999, 19.847444], [0.594858, 0.102589, 17.373724], [5.606388, 12.448869, 17.524564], [6.169321, 12.284351, 19.991743], [8.317907, 13.670874, 19.860772]]}}, "notes_on_the_results": {"warnings": ["One barrier is too near zero for this method to settle the type of alignment."]}, "run_times": ["r²SCAN+rVV10 relaxation of a free sheet in VASP, on 8×8 k-points, 2 runs (4 to 5 atoms): 935 to 1,366 s each on 16 vCPUs (AMD EPYC).", "r²SCAN and HSE06 bands of a free sheet in VASP, on 12×12 k-points (5 atoms): 254 s on 16 vCPUs (AMD EPYC).", "r²SCAN bands of a free sheet with spin–orbit coupling in VASP, on 24×24 k-points (5 atoms): 372 s on 16 vCPUs (AMD EPYC).", "r²SCAN and HSE06 bands of a free sheet in VASP, on 12×10 k-points (4 atoms): 320 s on 16 vCPUs (AMD EPYC).", "r²SCAN bands of a free sheet with spin–orbit coupling in VASP, on 36×30 k-points (4 atoms): 1,749 s on 16 vCPUs (AMD EPYC).", "r²SCAN+rVV10 search for the stack's spacing in VASP, on 2×2 k-points (118 atoms): 10,390 s on 60 vCPUs (AMD EPYC).", "r²SCAN+rVV10 relaxation of the stack in VASP, on 2×2 k-points, 2 runs (118 atoms): 2,557 to 6,190 s each on 60 vCPUs (AMD EPYC).", "r²SCAN+rVV10 energy and dipole of the stack in VASP, on 2×2 k-points (118 atoms): 2,125 s on 60 vCPUs (AMD EPYC).", "r²SCAN+rVV10 energy and dipole of the stack's lower sheet in VASP, on 2×2 k-points (70 atoms): 1,002 s on 60 vCPUs (Intel Xeon).", "r²SCAN+rVV10 energy and dipole of the stack's upper sheet in VASP, on 2×2 k-points (48 atoms): 4,724 s on 60 vCPUs (AMD EPYC)."]}